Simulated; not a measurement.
{"material": "amorphous Ge₀.₇Si₀.₃O₂ on monolayer WSe₂", "family": "amorphous insulators on monolayer channels", "design": {"channel": "WSe2", "host": "Ge", "guest": "Si", "share": 0.3, "nitrogen": 0}, "what": "one periodic stack of amorphous Ge₀.₇Si₀.₃O₂ and monolayer WSe₂, with two interfaces", "formula": "W12Ge32H8O96Se24Si14", "method": "A stack is periodic, with one perfect trigonal prismatic sheet of 12 formula units between the two faces of a film of the insulator. The film was melted and quenched alone by the learned potential PET-MAD, with every mass set to 25 u, and four hydrogens on each face, which extra anions balance (two H₂O in an oxide). Restraints kept it within 21 Å, the anions apart, and each hydrogen on an anion near its face. That potential, with D3's dispersion, laid the sheet on the film and set the stack's height. Then r²SCAN+rVV10 relaxed its atoms for up to about eight steps at Γ, and r²SCAN at one other k-point lined up the sheet and the film's middle by the potentials at their atoms. The insulator's edges are medians over 6 cells of the glass alone, which PET-MAD quenched and r²SCAN relaxed. They are from PBE0 with 1/ε∞ of exact exchange, in one snapshot of PET-MAD's zero-point and 300 K vibrations. The sheet is cut from the 2H crystal, as r²SCAN+rVV10 relaxes that. Its edges are the free sheet's in HSE06, each moved as spin–orbit coupling moves r²SCAN's. The code is our DFT code, but for the crystal, the spin–orbit shifts and the glass's ε∞, which are VASP's. VASP is version 6.6.1, in our patched build r9 for the channel, and its unpatched build for the permittivity. Stacks and cells of the glass are tested by their structures, with limits of our own, and those that fail are left out of the means. A stack fails if its film flew apart in the melt, if its film is polarised, if it holds a molecule of N₂, or if it partly crystallised. A cell of the glass fails for either of the last two reasons, and also counts as partly crystallised if neighbouring cations' bond-order vectors q₆ overlap by over 0.5 on average. One with a bond between two anions is also run in r²SCAN on 2×2×2 k-points, and fails unless it has a gap of at least 0.5 eV there. Any that fail several tests are counted under only one. The method's own check against measurements was made without these tests. A film counts as polarised if its ions' formal charges, such as −2 for O, add up to a dipole of over 15 e Å, or if its potential varies by over 1 eV with depth. That potential is r²SCAN's at the atoms, less the bulk glass's, averaged over each of six layers 3 Å deep, and without the part that the two surfaces share in the median of this design's films.", "check_against_measurements": {"summary": "This method failed its check, against 20 barriers for holes by photoemission on MoS₂ and WS₂ of one or more layers. A change of insulator was 1.31 eV off (root mean square), where 0.5 was allowed and predicting no change gives 1.28. The values were 1.0 eV off, and the worst, one each of TiO₂ and ZnO, 2.5 eV. Three changes of channel on silica were 0.95 eV off, against 0.57. Six conduction edges by internal photoemission were from 0.4 eV too low to 1.4 eV too high. These figures are from before hydrogen was tethered to the anions in the melt. The channel's gap, which the barrier for electrons subtracts, is unchecked, as are the density, the permittivity and the bonds.", "properties": {}}, "caveats": ["A stack has a gap if r²SCAN gives it over 0.3 eV at its one k-point. The others are averaged in, and the mean is unsound if they are the majority.", "By our own rule, a cell is partly crystallised if its cations' strongest Bragg peak is over half a perfect crystal's. Glassy ones have 0.15 to 0.4 of it, and some lie between.", "The hybrid's gaps of these glasses can miss those of real films by about 2 eV either way. Silica's is 9.9 eV against a measured 8.9 (Afanas'ev and Stesmans, 2000).", "The quick quench leaves defects in some films, such as molecules of water, or silicon with under four anions."], "caution": "Some of these results are doubtful; see the notes after them.", "this_stack": {"electron_barrier_ev": 0.751, "hole_barrier_ev": 4.932, "r2scan_gap_at_one_k_point_ev": 2.101}, "mean_of_all_stacks": {"electron_barrier_ev": 0.354, "hole_barrier_ev": 5.329, "percent_with_a_gap": 100.0}, "stacks_in_the_mean": "9 of 16", "partly_crystallised": false, "strongest_bragg_peak_of_the_cations": 0.191, "closest_pair_across_without_hydrogen": {"atoms": "Se–O", "angstrom": 2.95}, "hydrogens_on_no_anion": 0, "oxygens_with_two_or_more_hydrogens": 0, "silicons_with_under_four_anions": 0, "quench_ps": 14.7, "structure_from_learned_potential": {"lattice_angstrom": [[11.424, 0.0, 0.0], [-5.712, 9.894, 0.0], [0.0, 0.0, 29.074]], "sites_fractional": [["W", 0.178, 0.6758, 0.0548], ["Se", 0.8454, 0.3427, 0.9978], ["Se", 0.8448, 0.3428, 0.1118], ["W", 0.3445, 0.0094, 0.0549], ["Se", 0.0112, 0.6762, 0.9981], ["Se", 0.0103, 0.6752, 0.1116], ["W", 0.178, 0.1753, 0.0553], ["Se", 0.8449, 0.8421, 0.9975], ["Se", 0.8446, 0.8429, 0.1122], ["W", 0.3445, 0.5084, 0.0552], ["Se", 0.0124, 0.1761, 0.9977], ["Se", 0.0109, 0.1754, 0.1121], ["W", 0.5122, 0.8424, 0.0541], ["Se", 0.1784, 0.5094, 0.9979], ["Se", 0.178, 0.5097, 0.1121], ["W", 0.5105, 0.342, 0.0552], ["Se", 0.1777, 0.009, 0.9978], ["Se", 0.178, 0.0085, 0.1124], ["W", 0.6783, 0.6762, 0.0551], ["Se", 0.3444, 0.3418, 0.9981], ["Se", 0.3442, 0.3422, 0.1125], ["W", 0.8452, 0.009, 0.0546], ["Se", 0.5112, 0.674, 0.9978], ["Se", 0.5111, 0.6765, 0.1118], ["W", 0.6784, 0.1764, 0.0547], ["Se", 0.344, 0.8426, 0.9976], ["Se", 0.3468, 0.8427, 0.1109], ["W", 0.8441, 0.5087, 0.0549], ["Se", 0.5111, 0.1758, 0.9979], ["Se", 0.5115, 0.1755, 0.1121], ["W", 0.011, 0.8429, 0.0551], ["Se", 0.6772, 0.5088, 0.9982], ["Se", 0.6778, 0.5091, 0.1122], ["W", 0.0117, 0.3424, 0.055], ["Se", 0.6792, 0.01, 0.9973], ["Se", 0.6779, 0.009, 0.1116], ["O", 0.4512, 0.5709, 0.3884], ["O", 0.0323, 0.1606, 0.8223], ["O", 0.0865, 0.6768, 0.6604], ["O", 0.6647, 0.6397, 0.6227], ["Ge", 0.4427, 0.1849, 0.7632], ["O", 0.885, 0.5732, 0.7285], ["Ge", 0.0477, 0.1789, 0.6875], ["O", 0.831, 0.5586, 0.5978], ["O", 0.0855, 0.3734, 0.8886], ["O", 0.71, 0.6551, 0.7674], ["O", 0.1084, 0.1289, 0.3985], ["O", 0.9232, 0.7999, 0.4849], ["O", 0.2901, 0.5904, 0.748], ["Ge", 0.8192, 0.5935, 0.7803], ["Ge", 0.3922, 0.2233, 0.5653], ["Ge", 0.5918, 0.7344, 0.388], ["Ge", 0.3984, 0.244, 0.8679], ["O", 0.7136, 0.0473, 0.4845], ["Ge", 0.9346, 0.5257, 0.5626], ["O", 0.1852, 0.5056, 0.6218], ["Ge", 0.3425, 0.6532, 0.6183], ["O", 0.9214, 0.6285, 0.4174], ["O", 0.2627, 0.4077, 0.2893], ["O", 0.1701, 0.3922, 0.3886], ["O", 0.9852, 0.3062, 0.2957], ["O", 0.0647, 0.6312, 0.8872], ["Ge", 0.979, 0.6853, 0.4735], ["O", 0.5189, 0.9301, 0.822], ["O", 0.4243, 0.4622, 0.6557], ["O", 0.0762, 0.6609, 0.3321], ["O", 0.8199, 0.237, 0.2186], ["O", 0.4367, 0.6196, 0.579], ["Si", 0.3613, 0.1699, 0.2752], ["Si", 0.903, 0.0919, 0.7876], ["Ge", 0.7899, 0.6156, 0.3835], ["Ge", 0.8164, 0.2488, 0.2795], ["O", 0.1549, 0.5544, 0.2674], ["O", 0.5609, 0.8178, 0.4321], ["O", 0.5696, 0.4904, 0.2927], ["Ge", 0.1797, 0.0257, 0.6415], ["O", 0.4337, 0.8185, 0.5093], ["O", 0.4677, 0.2818, 0.7138], ["O", 0.5922, 0.745, 0.837], ["O", 0.2947, 0.0274, 0.7674], ["Si", 0.2524, 0.9133, 0.7278], ["Si", 0.9762, 0.7034, 0.8726], ["O", 0.3744, 0.2859, 0.2397], ["Si", 0.0595, 0.363, 0.6046], ["Ge", 0.2225, 0.8778, 0.2473], ["O", 0.1451, 0.2748, 0.4798], ["O", 0.6942, 0.8161, 0.5197], ["O", 0.3384, 0.0774, 0.8876], ["O", 0.8836, 0.8148, 0.5796], ["O", 0.5095, 0.0026, 0.3546], ["O", 0.2342, 0.1646, 0.5389], ["O", 0.8951, 0.5311, 0.5048], ["O", 0.9009, 0.7433, 0.6637], ["O", 0.1079, 0.345, 0.2146], ["O", 0.835, 0.9291, 0.7916], ["Si", 0.2067, 0.6673, 0.3081], ["Ge", 0.0324, 0.7862, 0.3274], ["O", 0.2985, 0.6504, 0.3455], ["Ge", 0.6336, 0.3857, 0.3138], ["O", 0.3769, 0.128, 0.3922], ["Ge", 0.3577, 0.3066, 0.68], ["O", 0.926, 0.2519, 0.4331], ["Ge", 0.7528, 0.1337, 0.4322], ["O", 0.5609, 0.3645, 0.891], ["Ge", 0.0808, 0.2538, 0.4245], ["O", 0.6201, 0.1698, 0.4227], ["O", 0.6053, 0.1829, 0.854], ["O", 0.0484, 0.854, 0.8935], ["O", 0.4858, 0.4025, 0.5643], ["O", 0.3319, 0.7989, 0.6094], ["Ge", 0.1687, 0.7706, 0.6098], ["O", 0.8193, 0.6144, 0.8914], ["Ge", 0.6939, 0.3626, 0.8594], ["Ge", 0.018, 0.4701, 0.8654], ["O", 0.0724, 0.8546, 0.2717], ["Si", 0.1111, 0.1914, 0.5277], ["O", 0.796, 0.1387, 0.8038], ["O", 0.2425, 0.1333, 0.3127], ["O", 0.1549, 0.7764, 0.4789], ["Ge", 0.506, 0.5269, 0.6026], ["O", 0.2635, 0.4252, 0.8133], ["O", 0.7538, 0.0481, 0.3824], ["Si", 0.4824, 0.792, 0.8491], ["O", 0.9524, 0.6955, 0.8174], ["O", 0.081, 0.5014, 0.8085], ["O", 0.6061, 0.8301, 0.3377], ["O", 0.8579, 0.7006, 0.3312], ["O", 0.4251, 0.2738, 0.8088], ["O", 0.7219, 0.7091, 0.4067], ["O", 0.4778, 0.8111, 0.9043], ["O", 0.5028, 0.2214, 0.3029], ["O", 0.2623, 0.2648, 0.8851], ["Si", 0.2417, 0.5511, 0.8003], ["O", 0.7734, 0.3732, 0.2931], ["Ge", 0.6287, 0.0978, 0.8082], ["O", 0.304, 0.1984, 0.6291], ["O", 0.3312, 0.6785, 0.8342], ["Ge", 0.8686, 0.8727, 0.526], ["Si", 0.8208, 0.6892, 0.6148], ["O", 0.3348, 0.0478, 0.2404], ["Ge", 0.2931, 0.5595, 0.3941], ["O", 0.3494, 0.8488, 0.7297], ["Ge", 0.3093, 0.7862, 0.4664], ["O", 0.4398, 0.7024, 0.6683], ["O", 0.2983, 0.8134, 0.2834], ["O", 0.4649, 0.1314, 0.5647], ["O", 0.5783, 0.811, 0.7458], ["O", 0.9692, 0.0483, 0.5244], ["Ge", 0.2144, 0.0813, 0.3708], ["O", 0.0404, 0.036, 0.6606], ["O", 0.8461, 0.3776, 0.8792], ["O", 0.9404, 0.3849, 0.5824], ["O", 0.1479, 0.91, 0.5983], ["O", 0.1171, 0.9045, 0.3707], ["Ge", 0.6793, 0.7827, 0.7843], ["O", 0.2122, 0.2686, 0.7106], ["O", 0.4577, 0.5709, 0.2224], ["Si", 0.4713, 0.0588, 0.4009], ["Ge", 0.4145, 0.7407, 0.723], ["O", 0.098, 0.6638, 0.5634], ["Ge", 0.5997, 0.8731, 0.4893], ["O", 0.0002, 0.266, 0.6502], ["O", 0.2612, 0.6272, 0.4427], ["O", 0.3845, 0.9297, 0.4327], ["O", 0.5765, 0.1506, 0.76], ["O", 0.1873, 0.7927, 0.1948], ["O", 0.1039, 0.2863, 0.568], ["Si", 0.9877, 0.6979, 0.6957], ["O", 0.7091, 0.08, 0.2959], ["Ge", 0.1568, 0.3007, 0.8517], ["O", 0.6768, 0.4453, 0.3702], ["Si", 0.127, 0.3997, 0.2674], ["O", 0.2778, 0.9909, 0.6788], ["O", 0.7223, 0.4327, 0.8043], ["O", 0.9416, 0.1353, 0.7344], ["Si", 0.6407, 0.9884, 0.3421], ["Ge", 0.4161, 0.443, 0.2629], ["O", 0.0906, 0.8133, 0.7317], ["H", 0.5445, 0.6472, 0.2302], ["H", 0.175, 0.7038, 0.2004], ["H", 0.0141, 0.2961, 0.2051], ["H", 0.7419, 0.1552, 0.208], ["H", 0.7985, 0.6065, 0.9238], ["H", 0.5626, 0.8687, 0.9193], ["H", 0.4108, 0.0573, 0.8844], ["H", 0.1428, 0.9187, 0.8877]]}, "structure_after_r2scan": {"lattice_angstrom": [[11.424, 0.0, 0.0], [-5.712, 9.894, 0.0], [0.0, 0.0, 29.074]], "sites_fractional": [["W", 0.1881, 0.6946, 0.0541], ["Se", 0.8552, 0.3613, 0.9962], ["Se", 0.8546, 0.361, 0.1112], ["W", 0.3544, 0.0278, 0.0542], ["Se", 0.0211, 0.6947, 0.997], ["Se", 0.0194, 0.6927, 0.111], ["W", 0.1882, 0.1942, 0.0544], ["Se", 0.8547, 0.8607, 0.9966], ["Se", 0.8548, 0.8619, 0.1118], ["W", 0.3543, 0.5271, 0.0544], ["Se", 0.0222, 0.1946, 0.9966], ["Se", 0.0207, 0.1941, 0.1113], ["W", 0.5214, 0.8609, 0.0533], ["Se", 0.1887, 0.5283, 0.9966], ["Se", 0.1878, 0.528, 0.1118], ["W", 0.5201, 0.3604, 0.0543], ["Se", 0.1873, 0.0276, 0.9968], ["Se", 0.1881, 0.0273, 0.112], ["W", 0.6885, 0.6951, 0.0545], ["Se", 0.3541, 0.3606, 0.9968], ["Se", 0.3543, 0.3607, 0.1121], ["W", 0.8548, 0.0276, 0.0538], ["Se", 0.5214, 0.6924, 0.997], ["Se", 0.5212, 0.6952, 0.1115], ["W", 0.688, 0.1949, 0.0536], ["Se", 0.3533, 0.8614, 0.9964], ["Se", 0.357, 0.8616, 0.1108], ["W", 0.8541, 0.5268, 0.0539], ["Se", 0.5205, 0.1943, 0.9966], ["Se", 0.5216, 0.1943, 0.1116], ["W", 0.0209, 0.8612, 0.0544], ["Se", 0.6871, 0.5278, 0.9972], ["Se", 0.6877, 0.5272, 0.1116], ["W", 0.0215, 0.3614, 0.0539], ["Se", 0.6887, 0.0282, 0.9961], ["Se", 0.6877, 0.0278, 0.1109], ["O", 0.4549, 0.5666, 0.3875], ["O", 0.0275, 0.1581, 0.8227], ["O", 0.0773, 0.6734, 0.6601], ["O", 0.6621, 0.6512, 0.6154], ["Ge", 0.4344, 0.1776, 0.7652], ["O", 0.8757, 0.5693, 0.7276], ["Ge", 0.0445, 0.177, 0.6875], ["O", 0.8199, 0.5511, 0.5981], ["O", 0.082, 0.3677, 0.8898], ["O", 0.7052, 0.6537, 0.7672], ["O", 0.1111, 0.1245, 0.4003], ["O", 0.9329, 0.8031, 0.4832], ["O", 0.2868, 0.5803, 0.7487], ["Ge", 0.8093, 0.5861, 0.7799], ["Ge", 0.3916, 0.2202, 0.5648], ["Ge", 0.5943, 0.7313, 0.3871], ["Ge", 0.3924, 0.2347, 0.87], ["O", 0.7124, 0.0412, 0.4847], ["Ge", 0.9252, 0.5202, 0.5629], ["O", 0.1741, 0.4971, 0.6233], ["Ge", 0.3316, 0.6443, 0.619], ["O", 0.9217, 0.623, 0.4176], ["O", 0.2686, 0.4088, 0.2918], ["O", 0.1717, 0.3873, 0.3888], ["O", 0.989, 0.3049, 0.2971], ["O", 0.055, 0.6213, 0.8871], ["Ge", 0.9803, 0.681, 0.4733], ["O", 0.5172, 0.9283, 0.8215], ["O", 0.4415, 0.4645, 0.6572], ["O", 0.0805, 0.658, 0.3334], ["O", 0.8281, 0.2418, 0.2195], ["O", 0.4205, 0.6059, 0.579], ["Si", 0.3627, 0.1672, 0.2764], ["Si", 0.8989, 0.0908, 0.7879], ["Ge", 0.791, 0.6118, 0.3835], ["Ge", 0.8211, 0.2483, 0.2799], ["O", 0.1582, 0.5513, 0.2685], ["O", 0.5617, 0.8135, 0.4314], ["O", 0.5749, 0.4891, 0.2922], ["Ge", 0.1825, 0.0264, 0.6425], ["O", 0.4355, 0.8109, 0.5092], ["O", 0.4596, 0.2762, 0.7162], ["O", 0.5882, 0.743, 0.8372], ["O", 0.2864, 0.0191, 0.7686], ["Si", 0.244, 0.9068, 0.7286], ["Si", 0.9619, 0.6871, 0.8725], ["O", 0.3752, 0.2829, 0.2412], ["Si", 0.0501, 0.3555, 0.6045], ["Ge", 0.2251, 0.8748, 0.2475], ["O", 0.1498, 0.2742, 0.4804], ["O", 0.6973, 0.8093, 0.5179], ["O", 0.3327, 0.0688, 0.8896], ["O", 0.8919, 0.811, 0.5771], ["O", 0.512, 0.9978, 0.3559], ["O", 0.2299, 0.1596, 0.5411], ["O", 0.8883, 0.5285, 0.505], ["O", 0.8905, 0.7387, 0.6626], ["O", 0.1185, 0.3413, 0.2169], ["O", 0.8287, 0.9276, 0.791], ["Si", 0.2105, 0.665, 0.3086], ["Ge", 0.0352, 0.782, 0.3279], ["O", 0.3033, 0.6501, 0.3464], ["Ge", 0.6353, 0.3828, 0.3142], ["O", 0.3776, 0.1222, 0.3935], ["Ge", 0.3579, 0.3069, 0.6805], ["O", 0.9282, 0.2462, 0.4352], ["Ge", 0.7543, 0.1298, 0.4327], ["O", 0.5538, 0.3605, 0.8916], ["Ge", 0.0833, 0.2501, 0.4252], ["O", 0.6218, 0.1662, 0.4237], ["O", 0.5983, 0.1825, 0.8537], ["O", 0.0189, 0.8345, 0.8945], ["O", 0.4832, 0.3994, 0.5637], ["O", 0.3232, 0.7903, 0.6088], ["Ge", 0.1619, 0.7672, 0.61], ["O", 0.8021, 0.5842, 0.8886], ["Ge", 0.6902, 0.364, 0.8602], ["Ge", 0.0126, 0.4609, 0.8656], ["O", 0.0756, 0.8521, 0.2728], ["Si", 0.1098, 0.1888, 0.528], ["O", 0.7922, 0.139, 0.8026], ["O", 0.2435, 0.1297, 0.3141], ["O", 0.1557, 0.7645, 0.4788], ["Ge", 0.5024, 0.5242, 0.6016], ["O", 0.2632, 0.4214, 0.8157], ["O", 0.7572, 0.0458, 0.383], ["Si", 0.4786, 0.7907, 0.8493], ["O", 0.9438, 0.6839, 0.8171], ["O", 0.0785, 0.4944, 0.8089], ["O", 0.6109, 0.8289, 0.3376], ["O", 0.8603, 0.6951, 0.3313], ["O", 0.4123, 0.2635, 0.8105], ["O", 0.7254, 0.7082, 0.4064], ["O", 0.4711, 0.8103, 0.904], ["O", 0.5034, 0.2186, 0.3048], ["O", 0.2538, 0.2528, 0.8866], ["Si", 0.2393, 0.5451, 0.8014], ["O", 0.7762, 0.3708, 0.2949], ["Ge", 0.625, 0.0973, 0.8089], ["O", 0.3062, 0.1984, 0.6297], ["O", 0.3285, 0.6771, 0.8333], ["Ge", 0.8723, 0.87, 0.5243], ["Si", 0.8161, 0.6872, 0.6127], ["O", 0.3374, 0.0452, 0.2421], ["Ge", 0.2965, 0.5542, 0.3934], ["O", 0.3339, 0.8345, 0.7306], ["Ge", 0.3119, 0.7791, 0.466], ["O", 0.4284, 0.693, 0.6688], ["O", 0.3008, 0.8115, 0.2844], ["O", 0.4658, 0.1298, 0.5629], ["O", 0.5715, 0.806, 0.7452], ["O", 0.9682, 0.046, 0.5229], ["Ge", 0.2158, 0.0762, 0.3717], ["O", 0.0423, 0.0351, 0.6617], ["O", 0.8397, 0.364, 0.8754], ["O", 0.933, 0.3797, 0.5818], ["O", 0.1517, 0.9125, 0.5989], ["O", 0.1166, 0.8998, 0.3719], ["Ge", 0.6735, 0.7807, 0.7844], ["O", 0.2104, 0.2767, 0.7081], ["O", 0.454, 0.5674, 0.2234], ["Si", 0.4733, 0.0547, 0.4018], ["Ge", 0.4063, 0.7325, 0.7239], ["O", 0.0866, 0.6612, 0.5639], ["Ge", 0.6009, 0.8668, 0.4888], ["O", 0.9896, 0.2554, 0.6491], ["O", 0.2655, 0.6201, 0.4428], ["O", 0.3866, 0.9261, 0.4342], ["O", 0.5675, 0.1435, 0.7604], ["O", 0.1901, 0.7933, 0.1948], ["O", 0.0985, 0.2825, 0.5678], ["Si", 0.9777, 0.6948, 0.6952], ["O", 0.7127, 0.0798, 0.2968], ["Ge", 0.1537, 0.2951, 0.8533], ["O", 0.6759, 0.442, 0.371], ["Si", 0.1317, 0.3971, 0.269], ["O", 0.2773, 0.9879, 0.68], ["O", 0.7099, 0.4258, 0.8035], ["O", 0.9412, 0.1348, 0.7348], ["Si", 0.6444, 0.9866, 0.3423], ["Ge", 0.419, 0.4414, 0.2636], ["O", 0.0806, 0.812, 0.7304], ["H", 0.5501, 0.6264, 0.2197], ["H", 0.1778, 0.7037, 0.1987], ["H", 0.0276, 0.2954, 0.2046], ["H", 0.7487, 0.1654, 0.2066], ["H", 0.7699, 0.5842, 0.9196], ["H", 0.5537, 0.8659, 0.9206], ["H", 0.4054, 0.0485, 0.8883], ["H", 0.1142, 0.9015, 0.8936]]}, "definitions": "The barrier for holes is the channel's valence edge less the insulator's, and that for electrons is the insulator's conduction edge less the channel's. By our own rule, the glass's valence edge passes over one filled level for every 20 anions, which in oxides usually puts it 0.2 to 0.7 eV under the highest, and with nitrogen can put it further. Its conduction edge passes over up to as many empty levels that are spread over fewer than ten atoms.", "notes_on_the_results": {"caveats": ["The barriers rest on the dipoles of the film's faces, which the potential and the assumed amount of hydrogen set, and the standard errors leave that out. The potential feels no long-range field, and nothing keeps a film unpolarised. So a stack's barriers are for the film's middle, between faces whose own can differ by up to 1 eV in the stacks that count. An insulator that is grown on a sheet may meet it quite differently, and its screening of the sheet's gap isn't included."]}, "run_times": ["r²SCAN and HSE06 on the channel in our DFT code, 2 runs (3 to 12 atoms): 24 to 45 s each on 16 vCPUs (AMD EPYC, Intel Xeon).", "melt, quench and vibrations of the glass with PET-MAD, 6 runs (111 atoms): 1,515 to 1,641 s each on 4 vCPUs (AMD EPYC).", "r²SCAN relaxation of the glass in our DFT code, 6 runs (111 atoms): 100 to 684 s each on 16 vCPUs (AMD EPYC).", "levels of the glass in our DFT code, once with HSE06 and twice with dielectric-dependent PBE0, 6 runs (111 atoms): 326 to 715 s each on 16 vCPUs (AMD EPYC, Intel Xeon).", "melt and quench of the film with PET-MAD, 16 runs (150 atoms): 1,009 to 2,237 s each on 4 vCPUs (AMD EPYC, Intel Xeon).", "relaxation of the sheet on the film with PET-MAD and D3, 16 runs (186 atoms): 239 to 808 s each on 4 vCPUs (AMD EPYC, Intel Xeon).", "r²SCAN+rVV10 relaxation of the stack in our DFT code, 16 runs (186 atoms): 89 to 171 s each on 16 vCPUs (AMD EPYC, Intel Xeon)."]}